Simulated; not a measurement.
{"formula": "Sc2Co5CuB2", "space_group": "P4/mbm", "property": "magnetic ground state among collinear orders", "method": {"name": "r²SCAN", "program": "dft", "known_error": "On metals of V to Ni other than oxides and halides in our tests, it told rightly whether a magnet has a net moment or is an antiferromagnet in 82 of 96, made strong magnets' net moments 14% too large on average, and gave moments to 13 of 22 that have no magnetic order. Its competing phases and elements may have used any of our builds. Put on one zero, their energies agreed within 0.13 meV per atom in nine of ten, but about one magnetic run in fifty ended in another state."}, "notes": ["The moments are spins alone, and a site's is that within a sphere whose radius is about 0.4 of its atom's shortest bond.", "A label such as Co1 counts that element's sites, in the structure's order.", "r²SCAN puts the magnetic metals Cr, Fe and Co too low in energy beside many of their compounds, so one that has been made can seem unstable, most of all where that element is among its competing phases.", "Plain r²SCAN's moments in the antiferromagnetic metals that we tested were about right where the measured ones are large, but 1 to 2 μB too high where those are about 2 μB or less. Plain r²SCAN also gives moments, small or large, to many metals that have no magnetic order."], "caution": "Some of these results are doubtful; see the notes after them.", "structure": {"cell": {"a": 8.652, "c": 2.944}, "sites": [["Sc", "4g", 0.1756, 0.6756, 0], ["Co", "2c", 0, 0.5, 0.5], ["Co", "8j", 0.0684, 0.22, 0.5], ["Cu", "2a", 0, 0, 0], ["B", "4g", 0.3775, 0.8775, 0]], "relaxed_in": "r²SCAN", "starting_structure": "a calculated one from the Alexandria database"}, "values": {"magnetic_order": "antiferromagnetic", "kind_of_order_is_decided_in_this_method": true, "net_moment_μB_per_formula_unit": 0.0, "site_moments_μB": {"Co1": [0.54, -0.54], "Co2": [0.82, -0.82], "B": [0.04, -0.04]}, "list_of_orders": [{"order": "the ground state's order (spins opposed in all of the Co1–Co2 pairs at 2.50 Å and all of the Co2–Co2 pairs at 2.82 Å)", "energy_meV_per_magnetic_atom": -8.7}, {"order": "spins opposed in half of the Co1–Co2 pairs at 2.50 Å and all of the Co2–Co2 pairs at 2.82 Å", "energy_meV_per_magnetic_atom": -7.4}, {"order": "spins opposed in 5/8 of the Co1–Co2 pairs at 2.50 Å and 3/4 of the Co2–Co2 pairs at 2.82 Å", "energy_meV_per_magnetic_atom": -5.3}, {"order": "parallel spins", "energy_meV_per_magnetic_atom": 0}]}, "ground_state": {"method": "r²SCAN", "program": "dft", "energy_above_hull_meV_per_atom": 70}, "notes_on_the_results": {"notes": ["By their coarse meshes of k-points, the list's energies can be several meV off.", "Spins are opposed in all of the Co1–Co2 pairs at 2.49 Å and in none of the Co2–Co2 pairs at 2.59 Å.", "This is the lowest state found from 81 collinear starts. The list's distances and energies, per Co, are from rougher runs with fewer k-points, on the structure relaxed from parallel spins. With the two compared states relaxed and with the full k-points, this state lies 10.7 meV per Co below parallel spins. The list leaves out further states, from −5.2 up."]}}